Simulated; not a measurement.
{"formula": "Fe2PdSe4", "space_group": "C2/m", "property": "electric field gradients and quadrupole couplings", "method": {"name": "r²SCAN", "program": "dft", "known_error": "In our tests on 74 crystals, none a known magnet or with a U, 83 quadrupole couplings lay typically 10% from the measured ones, but small ones can be far off, and in four salts with nearly degenerate d orbitals Fe's Mössbauer splittings were mostly 1.6 to 3 times too large."}, "notes": ["The gradients are for atoms at rest. Vzz is the tensor's principal value of largest size. A site's number counts its element's sites in the structure's order.", "The gradients are those of the magnetic state, whose order, uneven filling of the orbitals or slight distortion can give a site a gradient or an asymmetry that the structure's symmetry forbids. Where it makes a site's atoms differ, the largest is given.", "The remaining notes are on the crystal's structure and ground state.", "Without a U, r²SCAN can turn an insulating sulfide or selenide with moments into a metal, as r²SCAN did GaV₄S₈ in our tests, though most such metals had no gap in HSE06 either.", "r²SCAN can give a metal moments that are too large, or that the real one lacks, and can choose the wrong order."], "caution": "Some of these results are doubtful; see the notes after them.", "structure": {"cell": {"a": 12.907, "b": 3.63, "c": 6.334, "beta": 115.83}, "sites": [["Fe", "4i", 0.2594, 0, 0.3054], ["Pd", "2a", 0, 0, 0], ["Se", "4i", 0.1132, 0, 0.4508], ["Se", "4i", 0.3565, 0, 0.0159]], "relaxed_in": "r²SCAN", "starting_structure": "a calculated one from the Alexandria database"}, "values": {"sites": {"Fe": {"Vzz_1e21_V_per_m2": -4.23, "asymmetry": 0.51, "Vzz_axis": "at 55° to its shortest bond (to Se)"}, "Pd": {"Vzz_1e21_V_per_m2": null}, "Se1": {"Vzz_1e21_V_per_m2": 12.7, "asymmetry": 0.26}, "Se2": {"Vzz_1e21_V_per_m2": -16.8, "asymmetry": 0.37}}}, "ground_state": {"method": "r²SCAN", "program": "dft", "energy_above_hull_meV_per_atom": 82, "magnetic_order": "antiferromagnetic"}, "notes_on_the_results": {"notes": ["In 10²¹ V/m², Vzz comes out as +1.1 (asymmetry 0.29) at Pd. That isn't given as a value, since it's what is left of large parts that cancel, on which our codes have disagreed.", "By Löwdin's projections, Fe's d orbitals hold 6.44 electrons, and dxy + dx²−y² − (dxz + dyz)/2 − dz² is −0.21, with z along the axis of Vzz. These counts move charge from anions to cations, so they compare only between sites with like neighbours, and to about 0.03 electron. A positive imbalance makes Vzz more positive, but uneven p orbitals, which aren't counted, often outweigh it.", "At Se1 and Se2, a coarser mesh of k-points may change the gradient by up to a quarter, or by 0.04 × 10²¹ V/m² where it is small."]}, "run_times": {"this_property": ["r²SCAN single point with electric field gradients, 2 runs (14 atoms, spin-polarised): 2.0 min (336 k-points) and 3.0 min (672 k-points) on 16 vCPUs.", "r²SCAN single point (14 atoms, 384 k-points, spin-polarised): 2.9 min on 16 vCPUs (Intel Xeon).", "Together these used 2.1 vCPU-hours."]}}